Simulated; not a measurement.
{"series": "β-Hydride elimination from iPr in Sn(iPr)Z3, in the gas", "what_changes": "the ligand Z, which stays", "about": "These values are gathered from the members' own records, and the series may have further members that aren't given here. A pair of members is compared in the methods that have both. The methods disagree on it if two put it in opposite orders, each by more than any stated margin, and it's otherwise too close to tell if one is within that margin. Signs are counted likewise. A percentage is null where the mean size is within the margin. Agreement between methods doesn't show that they're right.", "quantities": [{"quantity": "the reaction's enthalpy at 298 K, in kJ/mol", "methods_and_checks": ["Single points, in Gaussian bases, on PBE0-D3(BJ) structures, with shared vibrational and spin–orbit terms. CCSD(T) is in a triple-zeta basis, with MP2's correction to quadruple zeta. A member may never have been made. The check that follows covers only the members that are marked as within it. On 16 measured enthalpies of reductive elimination (of H2, CH4, SiH4 or a halogen, mostly from groups 13 and 14), ωB97M-V is off by a mean of 11 kJ/mol (3.7%), and passes the marks that were set beforehand."], "members": [{"member": "SnH3(iPr) (Z = H)", "ωB97M-V": 88.8, "PBE0-D3(BJ)": 99.8, "r²SCAN-D4": 91.0, "ωB97M(2)": 91.9, "CCSD(T)": 90.4}, {"member": "SnMe3(iPr) (Z = Me)", "ωB97M-V": 92.2, "PBE0-D3(BJ)": 102.3, "r²SCAN-D4": 93.2, "ωB97M(2)": 95.1, "CCSD(T)": 94.1}, {"member": "Sn(iPr)4 (Z = iPr, isopropyl)", "ωB97M-V": 91.8, "PBE0-D3(BJ)": 101.0, "r²SCAN-D4": 90.6, "ωB97M(2)": 94.1, "CCSD(T)": 93.6}, {"member": "Sn(iPr)Cl3 (Z = Cl)", "ωB97M-V": 122.1, "PBE0-D3(BJ)": 135.0, "r²SCAN-D4": 127.4, "ωB97M(2)": 126.2, "CCSD(T)": 124.9}, {"member": "Sn(iPr)(NMe2)3 (Z = NMe2, dimethylamido)", "ωB97M-V": 101.8, "PBE0-D3(BJ)": 111.2, "r²SCAN-D4": 102.0, "ωB97M(2)": 104.2, "CCSD(T)": 103.6}], "agreement": {"margin": 4.0, "all methods": {"on_each_member's_sign": {"agree": 5, "disagree": 0}, "on_each_pair's_order": {"agree": 7, "disagree": 0, "too_close_to_tell": 3}}, "PBE0-D3(BJ) against ωB97M-V": {"on_each_member's_sign": {"agree": 5, "disagree": 0}, "on_each_pair's_order": {"agree": 7, "disagree": 0, "too_close_to_tell": 3}, "mean_difference": 10.5, "mean_absolute_difference_as_percent_of_the_mean_size": 10.6, "mean_absolute_difference_in_changes_between_members_as_percent_of_their_mean_size": 11.7}, "r²SCAN-D4 against ωB97M-V": {"on_each_member's_sign": {"agree": 5, "disagree": 0}, "on_each_pair's_order": {"agree": 7, "disagree": 0, "too_close_to_tell": 3}, "mean_difference": 1.5, "mean_absolute_difference_as_percent_of_the_mean_size": 2.0, "mean_absolute_difference_in_changes_between_members_as_percent_of_their_mean_size": 19.6}, "ωB97M(2) against ωB97M-V": {"on_each_member's_sign": {"agree": 5, "disagree": 0}, "on_each_pair's_order": {"agree": 7, "disagree": 0, "too_close_to_tell": 3}, "mean_difference": 2.96, "mean_absolute_difference_as_percent_of_the_mean_size": 3.0, "mean_absolute_difference_in_changes_between_members_as_percent_of_their_mean_size": 5.6}, "CCSD(T) against ωB97M-V": {"on_each_member's_sign": {"agree": 5, "disagree": 0}, "on_each_pair's_order": {"agree": 7, "disagree": 0, "too_close_to_tell": 3}, "mean_difference": 1.98, "mean_absolute_difference_as_percent_of_the_mean_size": 2.0, "mean_absolute_difference_in_changes_between_members_as_percent_of_their_mean_size": 3.3}}}, {"quantity": "the saddle point's enthalpy over the separate reactants at 298 K, in kJ/mol", "methods_and_checks": ["Single points, in Gaussian bases, on PBE0-D3(BJ) structures, with shared vibrational and spin–orbit terms. CCSD(T) is in a triple-zeta basis, with MP2's correction to quadruple zeta. A member may never have been made. The check that follows covers only the members that are marked as within it. A check on 9 measured activation energies (of β-hydride elimination from alkyls of B, Al and Ga, and of the decay of SiH4, Si2H6 and GeH4) missed its marks, as only 5 gave a saddle in PBE0. With ωB97M-V added for such saddles, 9 of the same cases give one, and ωB97M-V is off by a mean of 10 kJ/mol (6.3%), and most on Si2H6, whose saddle lies under its products. Its changes between like molecules are 83% off, and too few are clear for a verdict."], "members": [{"member": "SnH3(iPr) (Z = H)", "ωB97M-V": 344.9, "PBE0-D3(BJ)": 333.8, "r²SCAN-D4": 323.4, "ωB97M(2)": 352.3, "CCSD(T)": 348.5}, {"member": "SnMe3(iPr) (Z = Me)", "ωB97M-V": 330.0, "PBE0-D3(BJ)": 320.2, "r²SCAN-D4": 305.2, "ωB97M(2)": 335.6, "CCSD(T)": 332.2}, {"member": "Sn(iPr)4 (Z = iPr, isopropyl)", "ωB97M-V": 312.5, "PBE0-D3(BJ)": 302.6, "r²SCAN-D4": 284.6, "ωB97M(2)": 317.1, "CCSD(T)": 314.1}, {"member": "Sn(iPr)Cl3 (Z = Cl)", "ωB97M-V": 315.2, "PBE0-D3(BJ)": 308.7, "r²SCAN-D4": 297.8, "ωB97M(2)": 320.4, "CCSD(T)": 320.3}, {"member": "Sn(iPr)(NMe2)3 (Z = NMe2, dimethylamido)", "ωB97M-V": 301.1, "PBE0-D3(BJ)": 291.1, "r²SCAN-D4": 274.3, "ωB97M(2)": 303.5, "CCSD(T)": 302.5}], "agreement": {"margin": 4.0, "all methods": {"on_each_member's_sign": {"agree": 5, "disagree": 0}, "on_each_pair's_order": {"agree": 9, "disagree": 0, "too_close_to_tell": 1}}, "PBE0-D3(BJ) against ωB97M-V": {"on_each_member's_sign": {"agree": 5, "disagree": 0}, "on_each_pair's_order": {"agree": 9, "disagree": 0, "too_close_to_tell": 1}, "mean_difference": -9.46, "mean_absolute_difference_as_percent_of_the_mean_size": 2.9, "mean_absolute_difference_in_changes_between_members_as_percent_of_their_mean_size": 8.9}, "r²SCAN-D4 against ωB97M-V": {"on_each_member's_sign": {"agree": 5, "disagree": 0}, "on_each_pair's_order": {"agree": 9, "disagree": 0, "too_close_to_tell": 1}, "mean_difference": -23.7, "mean_absolute_difference_as_percent_of_the_mean_size": 7.4, "mean_absolute_difference_in_changes_between_members_as_percent_of_their_mean_size": 25.0}, "ωB97M(2) against ωB97M-V": {"on_each_member's_sign": {"agree": 5, "disagree": 0}, "on_each_pair's_order": {"agree": 9, "disagree": 0, "too_close_to_tell": 1}, "mean_difference": 5.04, "mean_absolute_difference_as_percent_of_the_mean_size": 1.6, "mean_absolute_difference_in_changes_between_members_as_percent_of_their_mean_size": 10.5}, "CCSD(T) against ωB97M-V": {"on_each_member's_sign": {"agree": 5, "disagree": 0}, "on_each_pair's_order": {"agree": 9, "disagree": 0, "too_close_to_tell": 1}, "mean_difference": 2.78, "mean_absolute_difference_as_percent_of_the_mean_size": 0.9, "mean_absolute_difference_in_changes_between_members_as_percent_of_their_mean_size": 8.9}}}]}